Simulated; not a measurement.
{"formula": "LaY2Fe", "space_group": "Pnma", "property": "relaxed structure and formation energy", "method": {"name": "r²SCAN", "program": "dft", "known_error": "On magnetic metals in our tests, it missed measured formation enthalpies by 0.08 eV per atom and volumes by 2% on average. Its competing phases and elements may have used any of our builds. Put on one zero, their energies agreed within 0.13 meV per atom in nine of ten, but about one magnetic run in fifty ended in another state."}, "notes": ["A learned potential took the relaxation's first steps, and DFT finished it. No distortion of lower symmetry was looked for, except any that an order of spins or orbitals brings, so the crystal may be unstable against one.", "The hull is built from a list of measured and predicted phases of these elements, in the same method. Most of those were relaxed by a learned potential and then loosely by DFT, which in a few left the potential's cell as it was.", "In our tests the cohesive energies of 22 transition metals missed by 0.4 eV per atom on average, and a compound carries its elements' errors in proportion.", "The states at the Fermi level are averaged over about 0.1 eV.", "Our list of phases has no other structure of this formula, so none was compared.", "r²SCAN puts the magnetic metals Cr, Fe and Co too low in energy beside many of their compounds, so one that has been made can seem unstable, most of all where that element is among its competing phases. In our tests, the formation energies of CoSb, Co₂P, Zr₂Co, HfCo₂, FeGe, FeSi and Cr₃Si lay about 0.1 to 0.2 eV per atom above measured ones, but those of Pt's alloys with Cr or Fe (CrPt₃, FePt, FePt₃ and Fe₃Pt) lay about as far below.", "r²SCAN can give a metal moments that are too large, or that the real one lacks, and can choose the wrong order."], "caution": "Some of these results are doubtful; see the notes after them.", "values": {"formation_energy_eV_per_atom": 0.131, "energy_above_hull_meV_per_atom": 137, "cohesive_energy_eV_per_atom": 4.08, "band_gap_eV": 0.0, "states_at_fermi_level_per_eV_per_atom": 0.97, "unenhanced_sommerfeld_coefficient_mJ_per_K2_per_mol_of_atoms": 2.3, "density_g_per_cm3": 5.52, "volume_Å3_per_atom": 28.03, "magnetic_order": "antiferromagnetic", "kind_of_order_is_decided_in_this_method": true, "net_moment_μB_per_formula_unit": 0.0, "dimensions_of_bonding": 3, "is_polar": false, "nearest_neighbours_Å": {"La–Fe": 2.4, "Y–Fe": 2.89}, "neighbours": {"La": "2 Fe at 2.40 and 3.03 Å (142° apart), 8 Y at 3.54 to 3.88 Å and 2 La at 3.95 Å", "Y": "3 Fe (1 at 2.89, 1 at 3.04 and 1 at 3.27 Å), 6 Y at 3.49 to 3.73 Å and 3 La (1 at 3.54, 1 at 3.56 and 1 at 3.69 Å)", "Fe": "2 La at 2.40 and 3.03 Å and 6 Y (2 at 2.89, 2 at 3.04 and 2 at 3.27 Å)"}, "lowest_mixture_of_other_formulas": [{"formula": "Y", "share_of_atoms": 0.435}, {"formula": "Y6Fe23", "space_group": "Fm-3m", "share_of_atoms": 0.315, "formation_energy_eV_per_atom": -0.017, "structure_is_from": "the Materials Project"}, {"formula": "La", "share_of_atoms": 0.25}], "energy_above_that_mixture_meV_per_atom": 137}, "structure": {"cell": {"a": 7.14, "b": 9.489, "c": 6.619}, "sites": [["La", "4c", 0.0673, 0.25, 0.1217], ["Y", "8d", 0.166, 0.0648, 0.6698], ["Fe", "4c", 0.373, 0.25, 0.9718]], "relaxed_in": "r²SCAN", "before_relaxation": {"source": "a guess, made by putting other elements into a known structure and scaling its cell", "space_group": "Pnma", "cell": {"a": 7.177, "b": 9.38, "c": 6.39}, "sites": [["La", "4c", 0.0524, 0.25, 0.1351], ["Y", "8d", 0.1722, 0.0671, 0.67], ["Fe", "4c", 0.3748, 0.25, 0.9645]]}}, "notes_on_the_results": {"notes": ["The formation energy is relative to double hcp La, hcp Y (ferromagnetic in r²SCAN, unlike the real metal; the moments lower that metal by about 40 meV per Y atom) and ferromagnetic bcc Fe.", "In its magnetic order, a distortion shifts atoms by up to 0.01 Å, which is averaged out in the structure that is given."]}, "run_times": {"relaxation_and_ground_state": ["The learned potential PET-OMat, first guess at the structure, which DFT may not use (16 atoms): 10 s on 4 vCPUs (AMD EPYC).", "r²SCAN single point, 2 runs (16 atoms): 35 s (24 k-points, spin-polarised) and 37 s (96 k-points, light settings) on 4 vCPUs (Intel Xeon).", "r²SCAN single point, 27 runs (spin-polarised): from 19 s (16 atoms, 100 k-points, light settings) to 2.4 min (32 atoms, 48 k-points, light settings) on 16 vCPUs, summing to 18 min.", "r²SCAN relaxation, 2 runs (spin-polarised): 48 s (16 atoms, 96 k-points, 8 steps) and 3.1 min (32 atoms, 48 k-points, 7 steps) on 16 vCPUs (AMD EPYC).", "r²SCAN single point with band energies (32 atoms, 108 k-points, bands at 114 k-points, spin-polarised): 2.9 min on 16 vCPUs (AMD EPYC).", "Together these used 6.8 vCPU-hours."]}}